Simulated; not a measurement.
{"material": "amorphous Si₀.₆Be₀.₄O₀.₉₇N₀.₄₂ on 4H-SiC", "family": "amorphous insulators on GaN and silicon carbide", "design": {"channel": "4H-SiC", "host": "Si", "guest": "Be", "share": 0.4, "nitrogen": 0.3}, "what": "one cell of amorphous Si₀.₆Be₀.₄O₀.₉₇N₀.₄₂", "formula": "Be22N24O52Si33", "method": "Quenched from the melt with the learned potential PET-MAD, which also gave the vibrations, and relaxed with its cell in r²SCAN (our DFT code). The gap with vibrations is from one snapshot, so its difference from the gap at rest is noisy. A gap is at Γ. It passes over one filled level for every 20 anions, and up to as many empty ones that are spread over fewer than ten atoms. The optical permittivity is from r²SCAN in VASP.", "check_against_measurements": {"summary": "Barriers for holes were compared with 18 photoemission values from three groups, mostly of simple oxides on GaN. A change of insulator within one group's values was 0.63 eV off, against 1.03 eV for predicting no change, but among the metal oxides alone it was hardly better than predicting no change. Barriers for electrons failed the same check (1.6 eV off, no better than no change), and oxynitrides, the interface's own dipole and the other properties are unchecked.", "properties": {"barrier for holes": {"bar": "missed, with an error in a change of 0.63 eV, where 0.5 was allowed and predicting no change gives 1.03", "least_change_taken_as_resolved": "0.65 eV"}}, "failed": {"barrier for electrons": "an error in a change of 1.63 eV, against a bar of 0.50 and 1.60 for predicting no change"}}, "known_limit": "Against 12 measured cases on GaN and SiC, ten of this method's conduction edges were within about 0.8 eV, as often high as low. MgO's was about 3 eV too low, and that of an oxide of Al and Ti 1.5 eV too high. So a change in the barrier for electrons between insulators was no better than predicting none.", "caveats": ["By our own rule, a cell is partly crystallised if its cations' strongest Bragg peak is over half a perfect crystal's. Glassy ones have 0.15 to 0.4 of it, and some lie between.", "The hybrid's gaps of these glasses can miss those of real films by about 2 eV either way. Silica's is 9.9 eV against a measured 8.9 (Afanas'ev and Stesmans, 2000), and MgO's barriers on GaN are 2.3 eV for holes and 0.1 for electrons, against a measured 1.2 and 2.8 (Supardan and colleagues, 2019)."], "quench_ps": 14.4, "partly_crystallised": false, "density_g_cm3": 2.457, "optical_permittivity_zz": 2.755, "gap_ev": {"r2scan": 4.276, "hse06": 5.26, "dielectric_dependent_pbe0": 7.041, "dielectric_dependent_pbe0_with_vibrations": 6.533}, "cations": {"Be": {"anions_around": 3.318, "median_bond_angstrom": 1.616}, "Si": {"anions_around": 4.0, "median_bond_angstrom": 1.682}}, "largest_force_left_ev_angstrom": 0.024, "structure_from_learned_potential": {"lattice_angstrom": [[11.584, 0.0, 0.0], [0.0, 11.584, 0.0], [0.0, 0.0, 11.584]], "sites_fractional": [["Si", 0.7207, 0.2269, 0.1337], ["O", 0.1295, 0.9091, 0.8889], ["Si", 0.8987, 0.2305, 0.5275], ["Si", 0.1838, 0.6284, 0.9199], ["N", 0.5746, 0.3453, 0.6577], ["O", 0.0958, 0.7097, 0.9984], ["Be", 0.0272, 0.683, 0.7252], ["O", 0.8572, 0.6944, 0.9867], ["N", 0.157, 0.6196, 0.2538], ["O", 0.6692, 0.4305, 0.3171], ["Si", 0.0705, 0.4393, 0.5023], ["Si", 0.1913, 0.9581, 0.2131], ["Be", 0.557, 0.0019, 0.6658], ["N", 0.1402, 0.62, 0.7813], ["O", 0.3608, 0.417, 0.7639], ["O", 0.9157, 0.1355, 0.4145], ["Si", 0.8131, 0.7853, 0.7026], ["Be", 0.3095, 0.4098, 0.6319], ["O", 0.0861, 0.7597, 0.6274], ["O", 0.3315, 0.6875, 0.6669], ["Si", 0.9199, 0.3726, 0.8235], ["Si", 0.0743, 0.7411, 0.2883], ["Si", 0.422, 0.3413, 0.865], ["N", 0.4873, 0.4721, 0.1661], ["Si", 0.0054, 0.0158, 0.376], ["Si", 0.8654, 0.4868, 0.5001], ["Be", 0.8368, 0.5875, 0.9099], ["N", 0.9901, 0.7549, 0.4062], ["O", 0.7628, 0.1879, 0.2612], ["O", 0.6246, 0.6371, 0.2326], ["Si", 0.4521, 0.0818, 0.8762], ["Si", 0.7182, 0.3412, 0.6473], ["O", 0.2749, 0.0685, 0.521], ["N", 0.5351, 0.5743, 0.7379], ["Si", 0.5749, 0.5522, 0.8808], ["N", 0.6227, 0.8247, 0.403], ["N", 0.0624, 0.9646, 0.4972], ["N", 0.4846, 0.8068, 0.8203], ["N", 0.8853, 0.9689, 0.2977], ["Si", 0.0098, 0.8333, 0.5338], ["N", 0.4439, 0.2082, 0.8023], ["O", 0.1336, 0.3004, 0.0011], ["O", 0.1712, 0.4389, 0.6034], ["N", 0.547, 0.4095, 0.921], ["O", 0.7091, 0.1062, 0.0614], ["Si", 0.5005, 0.6151, 0.1364], ["Be", 0.6665, 0.7495, 0.2984], ["Si", 0.587, 0.9575, 0.3542], ["O", 0.3296, 0.0163, 0.8711], ["O", 0.8169, 0.5691, 0.3847], ["Si", 0.2758, 0.7069, 0.241], ["Be", 0.4282, 0.7272, 0.923], ["Si", 0.4071, 0.0383, 0.5261], ["O", 0.0255, 0.0977, 0.9991], ["Be", 0.8313, 0.812, 0.9313], ["Be", 0.1098, 0.4958, 0.719], ["Si", 0.5482, 0.3783, 0.2655], ["O", 0.6237, 0.899, 0.9974], ["O", 0.2893, 0.7295, 0.9413], ["Si", 0.6087, 0.8782, 0.8553], ["O", 0.7577, 0.4712, 0.5873], ["Si", 0.4777, 0.2378, 0.6583], ["N", 0.1995, 0.8264, 0.2814], ["N", 0.7473, 0.8441, 0.8196], ["O", 0.99, 0.1897, 0.6172], ["Be", 0.8837, 0.8415, 0.2447], ["Be", 0.1568, 0.0441, 0.5809], ["N", 0.1427, 0.0702, 0.7202], ["O", 0.4728, 0.34, 0.373], ["N", 0.7552, 0.2289, 0.5562], ["Be", 0.6542, 0.1401, 0.5216], ["Be", 0.0429, 0.166, 0.7329], ["O", 0.2214, 0.5097, 0.979], ["Be", 0.6674, 0.6071, 0.7153], ["Be", 0.0525, 0.2156, 0.9522], ["N", 0.4045, 0.7034, 0.1968], ["O", 0.1427, 0.9185, 0.0851], ["O", 0.31, 0.0237, 0.1929], ["O", 0.6851, 0.0536, 0.411], ["O", 0.4133, 0.4937, 0.5656], ["O", 0.3692, 0.2921, 0.5804], ["Si", 0.2167, 0.9768, 0.7943], ["O", 0.9012, 0.6894, 0.7546], ["Si", 0.7315, 0.5424, 0.2643], ["O", 0.2632, 0.8581, 0.7306], ["Si", 0.8047, 0.0814, 0.3351], ["Be", 0.8704, 0.6961, 0.3723], ["N", 0.585, 0.2852, 0.1496], ["Si", 0.8932, 0.431, 0.0841], ["Si", 0.6031, 0.015, 0.0725], ["O", 0.4979, 0.7443, 0.5845], ["O", 0.8284, 0.3048, 0.0913], ["Be", 0.206, 0.7251, 0.6968], ["O", 0.1026, 0.044, 0.2787], ["O", 0.9848, 0.7725, 0.183], ["Be", 0.3867, 0.0355, 0.2877], ["Be", 0.4412, 0.6183, 0.6285], ["O", 0.7124, 0.7093, 0.6226], ["Be", 0.4927, 0.4568, 0.6812], ["Si", 0.4027, 0.8105, 0.6954], ["Be", 0.186, 0.8152, 0.9837], ["O", 0.5938, 0.9746, 0.2108], ["O", 0.9942, 0.4415, 0.7301], ["N", 0.5181, 0.6381, 0.9913], ["O", 0.9888, 0.2458, 0.8377], ["Si", 0.5001, 0.3723, 0.0576], ["O", 0.429, 0.9402, 0.6304], ["O", 0.6475, 0.9201, 0.6144], ["Si", 0.62, 0.8016, 0.549], ["O", 0.8029, 0.5205, 0.1504], ["O", 0.7139, 0.5803, 0.8445], ["O", 0.1323, 0.4321, 0.3775], ["O", 0.7952, 0.7491, 0.2778], ["N", 0.4562, 0.0039, 0.3924], ["Si", 0.0425, 0.9663, 0.9896], ["O", 0.9873, 0.5558, 0.5263], ["O", 0.7942, 0.339, 0.7651], ["N", 0.9409, 0.3623, 0.4787], ["Be", 0.4353, 0.3794, 0.4917], ["O", 0.8833, 0.8503, 0.5988], ["O", 0.2302, 0.4072, 0.1778], ["Be", 0.9692, 0.7433, 0.044], ["O", 0.4921, 0.0783, 0.0118], ["Si", 0.235, 0.3813, 0.0388], ["O", 0.0055, 0.4459, 0.1739], ["N", 0.9043, 0.4612, 0.9427], ["Si", 0.1264, 0.4725, 0.2428], ["O", 0.5635, 0.0139, 0.8076], ["N", 0.3675, 0.3259, 0.0033], ["N", 0.5249, 0.1199, 0.5839], ["O", 0.9319, 0.8841, 0.9943]]}, "structure_after_r2scan": {"lattice_angstrom": [[11.435, 0.078, -0.199], [0.078, 11.888, -0.099], [-0.199, -0.099, 11.404]], "sites_fractional": [["Si", 0.7225, 0.2272, 0.1398], ["O", 0.1334, 0.9062, 0.8908], ["Si", 0.9019, 0.2369, 0.5226], ["Si", 0.1856, 0.6272, 0.9194], ["N", 0.5707, 0.345, 0.6494], ["O", 0.1004, 0.7085, 0.0004], ["Be", 0.0257, 0.684, 0.7219], ["O", 0.8611, 0.6923, 0.99], ["N", 0.1607, 0.6212, 0.2601], ["O", 0.6703, 0.4312, 0.3251], ["Si", 0.0687, 0.4396, 0.5018], ["Si", 0.2009, 0.9515, 0.2194], ["Be", 0.5542, 1.0, 0.6631], ["N", 0.141, 0.6206, 0.7779], ["O", 0.3612, 0.418, 0.7595], ["O", 0.9221, 0.1367, 0.4134], ["Si", 0.8104, 0.7881, 0.7017], ["Be", 0.3057, 0.4083, 0.6279], ["O", 0.0828, 0.7633, 0.6308], ["O", 0.3279, 0.6917, 0.6609], ["Si", 0.9197, 0.3706, 0.8281], ["Si", 0.0786, 0.7426, 0.2943], ["Si", 0.4221, 0.3418, 0.861], ["N", 0.4902, 0.4739, 0.1652], ["Si", 0.0096, 0.0154, 0.3756], ["Si", 0.8621, 0.4884, 0.4993], ["Be", 0.8353, 0.5821, 0.9213], ["N", 0.9893, 0.7573, 0.4078], ["O", 0.7559, 0.19, 0.2729], ["O", 0.625, 0.6345, 0.235], ["Si", 0.4518, 0.0871, 0.8708], ["Si", 0.7164, 0.3429, 0.6419], ["O", 0.2689, 0.0733, 0.5239], ["N", 0.5336, 0.5731, 0.7337], ["Si", 0.5756, 0.5493, 0.879], ["N", 0.6235, 0.8229, 0.399], ["N", 0.0595, 0.9633, 0.5016], ["N", 0.4848, 0.8075, 0.8184], ["N", 0.8861, 0.972, 0.2934], ["Si", 0.0058, 0.837, 0.5361], ["N", 0.4435, 0.2106, 0.7972], ["O", 0.132, 0.2988, 0.0087], ["O", 0.1681, 0.4365, 0.6084], ["N", 0.5488, 0.4105, 0.9188], ["O", 0.7129, 0.1041, 0.072], ["Si", 0.4999, 0.6127, 0.1345], ["Be", 0.667, 0.7488, 0.2928], ["Si", 0.5884, 0.9558, 0.3642], ["O", 0.3314, 0.0195, 0.869], ["O", 0.8144, 0.5754, 0.3855], ["Si", 0.2797, 0.7055, 0.246], ["Be", 0.4316, 0.7262, 0.919], ["Si", 0.4012, 0.0373, 0.521], ["O", 0.0324, 0.0923, 0.9995], ["Be", 0.8348, 0.8064, 0.9306], ["Be", 0.1081, 0.4958, 0.723], ["Si", 0.5488, 0.3795, 0.2663], ["O", 0.621, 0.9053, 0.0011], ["O", 0.2924, 0.7255, 0.94], ["Si", 0.6073, 0.8805, 0.856], ["O", 0.7543, 0.4702, 0.5838], ["Si", 0.4753, 0.2376, 0.6512], ["N", 0.2062, 0.8235, 0.2901], ["N", 0.7458, 0.844, 0.8213], ["O", 0.0006, 0.204, 0.6139], ["Be", 0.8855, 0.8436, 0.2449], ["Be", 0.1529, 0.0457, 0.5848], ["N", 0.1352, 0.0676, 0.7252], ["O", 0.4721, 0.3412, 0.3701], ["N", 0.7568, 0.2317, 0.5513], ["Be", 0.6543, 0.1414, 0.5219], ["Be", 0.0415, 0.168, 0.7346], ["O", 0.2156, 0.5067, 0.9751], ["Be", 0.6663, 0.6104, 0.7161], ["Be", 0.0534, 0.2105, 0.9576], ["N", 0.4068, 0.7029, 0.1957], ["O", 0.1431, 0.9111, 0.0907], ["O", 0.3192, 0.0074, 0.1854], ["O", 0.6899, 0.0496, 0.4155], ["O", 0.4058, 0.4933, 0.5606], ["O", 0.3643, 0.2934, 0.5726], ["Si", 0.2145, 0.9753, 0.7958], ["O", 0.9009, 0.6948, 0.7531], ["Si", 0.7274, 0.5378, 0.2667], ["O", 0.2618, 0.8602, 0.7284], ["Si", 0.8063, 0.0818, 0.3369], ["Be", 0.8689, 0.6994, 0.369], ["N", 0.5878, 0.2896, 0.1486], ["Si", 0.8922, 0.4252, 0.0908], ["Si", 0.6012, 0.0216, 0.0726], ["O", 0.4921, 0.7443, 0.5776], ["O", 0.834, 0.2991, 0.1017], ["Be", 0.2039, 0.7261, 0.6975], ["O", 0.1115, 0.0383, 0.2838], ["O", 0.9883, 0.7742, 0.1848], ["Be", 0.4258, 0.0132, 0.2567], ["Be", 0.4353, 0.6171, 0.6258], ["O", 0.709, 0.7087, 0.6215], ["Be", 0.4899, 0.4568, 0.677], ["Si", 0.4001, 0.813, 0.6896], ["Be", 0.1888, 0.8115, 0.9847], ["O", 0.5697, 0.9876, 0.2127], ["O", 0.9952, 0.4392, 0.7395], ["N", 0.5193, 0.635, 0.9893], ["O", 0.9857, 0.244, 0.8418], ["Si", 0.5024, 0.3757, 0.0551], ["O", 0.4253, 0.9406, 0.6264], ["O", 0.643, 0.9159, 0.6124], ["Si", 0.6154, 0.7992, 0.5458], ["O", 0.7953, 0.5114, 0.1513], ["O", 0.7151, 0.5791, 0.8464], ["O", 0.1378, 0.4364, 0.3817], ["O", 0.7951, 0.7552, 0.272], ["N", 0.4537, 0.9985, 0.3908], ["Si", 0.0451, 0.9628, 0.9916], ["O", 0.9855, 0.5544, 0.5316], ["O", 0.7921, 0.3413, 0.7642], ["N", 0.9377, 0.3664, 0.4716], ["Be", 0.431, 0.3795, 0.4884], ["O", 0.8767, 0.8522, 0.5974], ["O", 0.2353, 0.4153, 0.1789], ["Be", 0.9748, 0.7427, 0.0467], ["O", 0.4941, 0.0903, 0.0092], ["Si", 0.2341, 0.3829, 0.0385], ["O", 0.0055, 0.4496, 0.1821], ["N", 0.9004, 0.4557, 0.9496], ["Si", 0.1316, 0.478, 0.2466], ["O", 0.5623, 0.0136, 0.8065], ["N", 0.3674, 0.3304, 0.999], ["N", 0.5238, 0.1181, 0.5817], ["O", 0.9345, 0.8814, 0.9921]]}, "run_times": ["r²SCAN and HSE06 on the channel's crystal in our DFT code (8 atoms): 8 s on 16 vCPUs (Intel Xeon).", "melt, quench and vibrations of the glass with PET-MAD, 6 runs (131 atoms): 2,551 to 3,394 s each on 4 vCPUs (AMD EPYC).", "r²SCAN relaxation of the glass in our DFT code, 6 runs (131 atoms): 163 to 648 s each on 16 vCPUs (AMD EPYC, Intel Xeon).", "levels of the glass in our DFT code, once with HSE06 and twice with dielectric-dependent PBE0, 6 runs (131 atoms): 160 to 333 s each on 16 vCPUs (AMD EPYC, Intel Xeon).", "melt and quench of the insulator on the channel with PET-MAD, 10 runs (298 atoms): 1,390 to 1,984 s each on 16 vCPUs (AMD EPYC).", "r²SCAN relaxation of the stack in our DFT code, 10 runs (394 atoms): 148 to 304 s each on 16 vCPUs (AMD EPYC, Intel Xeon)."]}